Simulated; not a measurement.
{"formula": "WMoMn4", "space_group": "F-43m", "property": "Bader charges", "method": {"name": "r²SCAN, with Bader's analysis of the density", "program": "our DFT code", "known_error": "In our tests on over 100 crystals, our DFT code's and VASP's mean charges of an element differed by 0.01 e in the median, and by about 0.3 e at most, in perchlorates, where our DFT code's match a calculation with all the electrons."}, "notes": ["A Bader charge is not an oxidation state: in a salt it's usually smaller, and in an alloy it also counts how the atoms share the space.", "Our own script averages the atoms' charges, and gives any maximum of the density on a bond between two like atoms of a non-metal or metalloid to those atoms.", "Electrons between the atoms, as in an electride, count as an atom's unless the density has a maximum there.", "The values leave out spin–orbit coupling.", "The remaining notes are on the crystal's structure and ground state.", "r²SCAN can give a metal moments that are too large, or that the real one lacks, and can choose the wrong order."], "caution": "The crystal's structure or ground state is in some doubt; see the notes after the results.", "values": {"mean_charges_e": {"W": -0.08, "Mo": 0.19, "Mn": -0.03}, "mean_basin_volumes_Å3": {"W": 18.0, "Mo": 16.2, "Mn": 11.8}}, "structure": {"cell": {"a": 6.876}, "sites": [["W", "4a", 0, 0, 0], ["Mo", "4c", 0.25, 0.25, 0.25], ["Mn", "16e", 0.6251, 0.6251, 0.6251]], "relaxed_in": "r²SCAN", "starting_structure": "a calculated one from the Alexandria database"}, "ground_state": {"method": "r²SCAN", "program": "our DFT code", "energy_above_hull_meV_per_atom": 144, "magnetic_order": "antiferromagnetic"}, "notes_on_the_results": {"notes": ["The remaining notes are on the crystal's structure and ground state.", "In its magnetic order, a distortion strains the crystal by up to 0.5% and shifts atoms by up to 0.06 Å, which is averaged out in the structure that is given."]}, "run_times": {"this_property": ["Our DFT code, r²SCAN single point with Bader charges (12 atoms, 864 k-points, spin-polarised): 68 s on 16 vCPUs (AMD EPYC)."]}}